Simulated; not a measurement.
{"formula": "RbMnPO4", "space_group": "P2_1", "property": "magnetic ordering temperature, exchange couplings and magnons", "method": {"name": "r²SCAN+U (U = 1.7 eV on Mn) fit to collinear orders' energies, with a classical Monte Carlo", "program": "The DFT code and UppASD 6.0.2", "known_error": "On oxides and fluorides with a U it was mostly too low, and came within a quarter of the measured ordering temperature for 7 of 9 in our first test but only 1 of 11 in a second, where it gave 0.1 to 2 times the measured one, and it was far too high for a ferromagnetic iodide."}, "notes": ["These values belong to the calculated collinear order, which may well not be the real one, and another order would have others.", "The couplings are from the energies of collinear orders, with the relaxed crystal held. 28 runs were made, in cells of up to 56 atoms. The k-meshes have 12 to 24 points.", "The magnons are from linear spin-wave theory without anisotropy.", "The Curie–Weiss temperature is much rougher than an ordering temperature, and can have the wrong sign where couplings compete.", "A coupling's neighbours are the number of such pairs that an atom of its first site has, on average.", "With the same couplings, quantum spins S would have mean-field and Curie–Weiss temperatures (S + 1)/S times as large as these classical ones.", "With a U the couplings and magnons may still be too strong. Classical spins order too low, which can hide that in the temperature.", "An element's sites are numbered as they come in the structure.", "The remaining notes are on the crystal's structure and ground state.", "In our tests on oxides of divalent Mn or Ni, the gap in r²SCAN with a U was mostly too narrow, by up to 1.8 eV.", "r²SCAN+U can choose the wrong magnetic order, or give one to a crystal that really has none."], "caution": "The crystal's structure or ground state is in some doubt; see the notes after the results.", "values": {"neel_temperature_K": 3.8, "mean_field_temperature_K": 18, "curie_weiss_temperature_K": -21, "model_keeps_the_order": true, "magnon_bandwidth_meV": 1.7, "fastest_magnon_speed_km_per_s": 0.46, "slowest_magnon_speed_km_per_s": 0.08, "mean_spins_with_what_they_induce_μB": {"Mn1": 5.0, "Mn2": 5.0}, "chief_couplings": [{"pair": "Mn1–Mn1", "distance_Å": 4.16, "neighbours": 2, "spins": "opposed", "J_meV": -2.63}, {"pair": "Mn1–Mn1", "distance_Å": 5.45, "neighbours": 2, "spins": "parallel", "J_meV": -0.43}, {"pair": "Mn1–Mn1", "distance_Å": 6.8, "neighbours": 2, "spins": "opposed", "J_meV": 0.0}, {"pair": "Mn2–Mn2", "distance_Å": 4.48, "neighbours": 2, "spins": "opposed", "J_meV": -0.64}, {"pair": "Mn2–Mn2", "distance_Å": 5.45, "neighbours": 2, "spins": "parallel", "J_meV": -0.3}, {"pair": "Mn2–Mn2", "distance_Å": 6.67, "neighbours": 2, "spins": "opposed", "J_meV": 0.0}, {"pair": "Mn1–Mn2", "distance_Å": 5.21, "neighbours": 1, "spins": "opposed", "J_meV": -0.59}, {"pair": "Mn1–Mn2", "distance_Å": 5.41, "neighbours": 1, "spins": "parallel", "J_meV": -0.12}, {"pair": "Mn1–Mn2", "distance_Å": 5.54, "neighbours": 1, "spins": "parallel", "J_meV": -0.2}, {"pair": "Mn1–Mn2", "distance_Å": 5.54, "neighbours": 2, "spins": "opposed", "J_meV": -0.13}, {"pair": "Mn1–Mn2", "distance_Å": 5.85, "neighbours": 1, "spins": "opposed", "J_meV": -0.18}, {"pair": "Mn1–Mn2", "distance_Å": 7.43, "neighbours": 2, "spins": "parallel", "J_meV": 0.0}]}, "structure": {"cell": {"a": 8.991, "b": 5.451, "c": 9.14, "beta": 90.56}, "sites": [["Rb", "2a", 0.0094, 0, 0.2012], ["Rb", "2a", 0.4891, 0.4584, 0.6907], ["Mn", "2a", 0.1612, 0.015, 0.5686], ["Mn", "2a", 0.3265, 0.4534, 0.091], ["P", "2a", 0.2048, 0.4731, 0.4236], ["P", "2a", 0.3014, 0.9554, 0.8993], ["O", "2a", 0.0518, 0.3884, 0.4848], ["O", "2a", 0.1884, 0.0631, 0.7889], ["O", "2a", 0.1879, 0.5337, 0.2598], ["O", "2a", 0.2652, 0.6962, 0.5073], ["O", "2a", 0.2675, 0.6801, 0.9231], ["O", "2a", 0.2867, 0.0913, 0.047], ["O", "2a", 0.3067, 0.2497, 0.4505], ["O", "2a", 0.4599, -0.0139, 0.8391]], "relaxed_in": "r²SCAN+U (U = 1.7 eV on Mn)", "starting_structure": "a calculated one from the Materials Project"}, "ground_state": {"method": "r²SCAN+U", "program": "dft", "energy_above_hull_meV_per_atom": 0, "magnetic_order": "antiferromagnetic"}, "notes_on_the_results": {"notes": ["They are fitted to E = −Σ J e·e over pairs of unit vectors, so a positive J favours parallel spins. There are 16 couplings, out to 7.6 Å, which take in those of longer bonds. Of the couplings, 2 are too small to tell from none, and taken as none. The fit misses the energies by 0.00 meV per spin, where those energies span 4.3 meV per spin.", "All of one atom's couplings add up to: Mn1 +5.12, Mn2 +1.39 meV. In such a sum each counts as positive where it favours this order. In the model, parallel spins lie 4.3 meV per spin above this order, with the structure held.", "In the model this order is stable against every small turn, so no spiral, canting or other order lies lower.", "The remaining notes are on the crystal's structure and ground state.", "In rougher runs, whose k-points may differ, another magnetic order has nearly the lowest one's energy, and a gap in r²SCAN+U that is about 0.3 eV narrower."]}, "run_times": {"this_property": ["r²SCAN+U single point, 28 runs (spin-polarised): from 17 s (28 atoms, 24 k-points) to 1.8 min (56 atoms, 18 k-points) on 16 vCPUs, summing to 17 min.", "UppASD, classical Heisenberg Monte Carlo temperature scan with the model's ground state and spin waves (4 spins and 28 couplings per cell, supercells of some thousands of spins): 20 s on 16 vCPUs (AMD EPYC).", "Together these used 4.6 vCPU-hours."]}}